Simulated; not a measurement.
{"formula": "TlErGeBr6", "space_group": "P312", "property": "refractive index and optical absorption", "method": {"name": "r²SCAN+rVV10 by independent particles, moved to HSE06's gap, without excitons, local fields, phonons or spin–orbit coupling", "program": "our DFT code", "known_error": "We have no test with 4f electrons held in the core, and in our tests on 54 other crystals with direct gaps over 1.2 eV, it missed the refractive index measured below the gap by 3% on average."}, "notes": ["The 4f electrons of Er are held in the core, so every transition from or to them is missing, and the real crystal can absorb light below these onsets.", "The onsets share the error of HSE06's gap. In our tests on ten halides of Tl or Pb, HSE06 without spin–orbit coupling missed the measured gap by 0.3 eV on average, either way.", "In our tests on five halides of Tl or Pb, HSE06's gap with the coupling was 0.4 to 1.0 eV narrower than the measured one.", "Coordinates of k are in the reciprocal axes of the conventional cell.", "The remaining notes are on the crystal's structure and ground state.", "Er is calculated as trivalent, with its 4f electrons held in the core, so their moment and levels are left out. Its PAW file is pslibrary's, regenerated with an added f projector that was set by agreement with VASP.", "The gap in r²SCAN+rVV10 is usually too narrow, but the 4f levels that are left out, above all Pr's and Tb's, can really lie inside a wide gap, and make the real one narrower still.", "With spin–orbit coupling a gap in r²SCAN+rVV10 is usually too narrow, so it needn't be nearer the real one than the gap without.", "The ground state's values with spin–orbit coupling are our DFT code's without it, plus the changes that VASP finds in r²SCAN, since our DFT code can't add it with our PAW files that hold 4f electrons in the core."], "caution": "Some of these results are doubtful; see the notes after them.", "values": {"refractive_index_at_long_wavelengths": 2.07, "electronic_permittivity": 4.29, "refractive_index_at_589_nm": 2.16, "refractive_index_at_589_nm_by_polarisation": {"across c": 2.18, "along c": 2.14}, "birefringence_at_long_wavelengths": 0.03, "birefringence_at_589_nm": 0.038, "abbe_number": 16, "onset_of_direct_absorption_at_1_per_μm_eV": 4.19, "onset_above_band_gap_eV": 0.23, "onset_of_direct_absorption_at_10_per_μm_eV": 4.21, "direct_absorption_at_589_nm_per_μm": 0, "efficiency_of_an_ideal_solar_cell_0.5_μm_thick_by_direct_absorption_percent": 0.0}, "structure": {"cell": {"a": 7.195, "c": 6.894}, "sites": [["Tl", "1a", 0, 0, 0], ["Er", "1d", "1/3", "2/3", 0.5], ["Ge", "1f", "2/3", "1/3", 0.5], ["Br", "6l", 0.0031, 0.3741, 0.2674]], "relaxed_in": "r²SCAN+rVV10", "starting_structure": "a calculated one from the Alexandria database"}, "ground_state": {"method": "r²SCAN+rVV10", "program": "our DFT code", "energy_above_hull_meV_per_atom": 28, "magnetic_order_without_4f_moments": "none"}, "notes_on_the_results": {"notes": ["Every transition is moved up by 0.51 eV, which makes the least direct gap 4.19 eV, as in HSE06. The band gap in HSE06 is 3.95 eV, and without phonons nothing is absorbed between the two.", "The transition across r²SCAN+rVV10's least direct gap, at a point near k = (0.65, −0.32, 0.12), is allowed: its Kane energy 2|p|²/m is 1.96 eV, as a mean over polarisations (2.9 across c and 0.01 along c).", "Up to 11 eV, the mean ε₂, smoothed by 0.1 eV, has peaks of 7.6 at 4.7 eV, 7.7 at 5.8 eV and 3.5 at 10.7 eV.", "Spin–orbit coupling, which is left out, narrows the least direct gap by an estimated 0.23 eV, and may move the onsets by as much.", "The remaining notes are on the crystal's structure and ground state.", "The ground state's band edges weren't searched for again with spin–orbit coupling, so its gap with that may be too wide."]}, "run_times": {"this_property": ["Our DFT code, HSE06 single point with band energies (9 atoms, 3×3×3 k-mesh, bands at 6 k-points): 3.2 min on 16 vCPUs (Intel Xeon).", "Our DFT code, r²SCAN+rVV10 single point with independent-particle optics (9 atoms, 4×4×4 k-mesh, 99 bands, k·p interpolation between the k-points): 66 s on 4 vCPUs (Intel Xeon).", "Our DFT code, r²SCAN+rVV10 single point with independent-particle optics (9 atoms, 4×4×4 k-mesh, 1 k-point for the optics, 31 empty bands): 40 s on 4 vCPUs (Intel Xeon).", "Together these used 59 vCPU-minutes."]}}